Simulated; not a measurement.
{"title": "First ligand exchange, on Ge(100)-(2×1), with one OH and one H on each dimer, and every OH on the same side of the row: Ti(NMe₂)₄ binds at O–H and loses NMe₂ as HNMe₂", "sort": "first ligand exchange", "process": "Steps of this sort occur in a precursor's half-cycle of atomic layer deposition. These molecules and this surface are one of many combinations that were calculated for comparison, and need not be a working process.", "equation": "O–H* + Ti(NMe₂)₄ → O–Ti(NMe₂)₃* + HNMe₂", "notation": "A star marks what is bound to the surface. NMe₂ is dimethylamido.", "surface": "Ge(100)-(2×1), with one OH and one H on each dimer, and every OH on the same side of the row", "molecules": ["Ti(NMe₂)₄, tetrakis(dimethylamido)titanium (TDMAT)", "HNMe₂, dimethylamine"], "series": [{"series": "on several surfaces: Ti(NMe₂)₄ binds at X–H and loses NMe₂ as HNMe₂", "what_changes": "the surface", "here": "Ge(100)-(2×1), with one OH and one H on each dimer, and every OH on the same side of the row"}, {"series": "on Ge(100)-(2×1), with one OH and one H on each dimer, and every OH on the same side of the row: M(NMe₂)₄ binds at O–H and loses NMe₂ as HNMe₂", "what_changes": "the central atom M", "here": "Ti"}, {"series": "on Ge(100)-(2×1), with one OH and one H on each dimer, and every OH on the same side of the row: TiL₄ binds at O–H and loses L as HL", "what_changes": "the ligand L", "here": "NMe₂"}], "method": {"slab": "The slab was cut from the bulk crystal, with 7 atomic layers and an H-capped back. The lowest 2 layers and their H are held. The best arrangements from annealing with the learned potential PET-MAD-S were at most 0.01 eV lower in DFT. The cell has r²SCAN+rVV10's own lattice constants. For this record DFT relaxed all but the 32 held atoms of the slab's 84 (Ge₅₆H₂₄O₄), in a periodic cell of 11.31 by 11.31 Å at 90° (1.28 nm²) that is 30 Å high.", "dft": "Plane-wave PAW DFT in our DFT code, with a cutoff of 540 eV (around which the plane waves fade out), a 2×2 mesh of k-points shifted from Γ by 0.5 and 0.5 of a step, Gaussian smearing of 0.01 eV and a dipole correction. Each gas is one molecule in a box, at the same cutoff. Structures were converged on r²SCAN+rVV10's own forces, to 0.03 eV/Å unless a doubt says otherwise, by our optimiser, in which a learned potential only chooses the next point. Each energy is then a single point with a search for lower electronic states, magnetic ones included. The values in HSE06-D3(BJ), rev-vdW-DF2, RPBE and ωB97M-V are such single points on r²SCAN+rVV10's structures, and not those methods' own minima or saddles. RPBE has no dispersion term, so can put a state that dispersion binds, as it does a large adsorbed molecule, far too high.", "search": "Paths were searched with the potential PET-MAD (PET-MAD-S 1.6, learned from r²SCAN without spin), with D3(BJ) added. From 6 choices of reacting atoms it relaxed 224 poses with the bonds half made, tried to climb from 32 of them to saddles, and drove the bonds from 20 other starts, and found 32 paths, repeats included. The choices were of these sorts: at an OH bonded to one Ge, with that group's own hydrogen; at an OH bonded to one Ge, with that group's own hydrogen, from a start that also touches an OH bonded to one Ge. A second learned potential made 161 further searches for saddles and relaxed 200 poses of the adsorbed gas. 8 of the lowest paths were then tried in DFT. The record gives one that runs downhill from the gas if there is one, and otherwise the lowest, preferring those without side reactions. Each saddle has a negative curvature in DFT, and was followed down on both sides. A lower path, or another reaction altogether, may exist. Any barrier between the gas and the path's start wasn't searched for in DFT.", "zero_point_terms": "They are harmonic, from the vibrations of 16 atoms at and around the reacting bonds, with all the others held. Each is for r²SCAN+rVV10's own states, and needn't suit a method whose value is between others. None is given for a value whose free molecule isn't wholly among those atoms.", "warnings": "The optimiser's points go through the program's interface for dynamics, which can warn of a trajectory's energy whenever the search jumps to an unrelated structure. A real change of electronic state at a given structure shows against its single point, and is then listed as a doubt."}, "known_errors": ["This sort of step missed our check against measurements. Against 4 measured apparent activation energies, of silanes with silica's OH and of water with Al–CH₃, with zero-point terms added, r²SCAN+rVV10 was off by 0.27 eV on average (31% of their mean size), and too low in 2. On the same structures the error was 0.26 eV (30%) in HSE06-D3(BJ), 0.28 eV (33%) in rev-vdW-DF2, 0.48 eV (56%) in RPBE. Of 5 differences over 0.3 eV between those cases, r²SCAN+rVV10 had the right sign in 3, and was off by 0.45 eV (55%) on average. One reference was measured in supercritical CO₂, and one is our slope through two measured rates. No barrier of a metal precursor, or on a nitride, was checked. As a rough test of energies, one molecule's ligand exchanges in r²SCAN+rVV10 released this share of a whole cycle's measured heat, which includes the film's condensation: 72% for Al₂O₃.", "In 97 random steps of this kind, searched with one potential, a second search with twice the tries found a path more than 0.1 eV lower, or one with no barrier, in 16, where barriers averaged 0.9 eV. Three slower ones hadn't ended, and neither search can find a mechanism that wasn't among its routes.", "On our structures, mostly of non-metals, VASP's single points repeated 133 of r²SCAN+rVV10's barriers to 0.008 eV on average (1% of their mean size), and 159 reaction energies to 0.012 eV (1%). A finer k-mesh moved such values by under 0.01 eV on average (under 1%), and by 0.17 eV at most.", "Energies are electronic ones, extrapolated to no smearing, with no zero-point, thermal or entropy terms and no spin–orbit coupling. They hold for this slab and coverage, and the slab's size wasn't varied for this case."], "doubts": ["Some of these results are doubtful; see the notes after them."], "reacting_bonds": {"site_and_mechanism": "at an OH bonded to one Ge, with that group's own hydrogen", "bonds_to_form": ["H82–N96", "Ti85–O81"], "bonds_to_break": ["O81–H82"], "bonds_free_to_break_or_stay": ["Ti85–N96"]}, "outcome": "One saddle was found on the path. The path's largest rise is from the path's end to the products apart.", "values": [{"quantity": "barrier", "definition": "The energy of the saddle less that of the path's start.", "eV": {"r²SCAN+rVV10": 0.08, "HSE06-D3(BJ)": 0.13, "rev-vdW-DF2": 0.06, "RPBE": 0.12, "ωB97M-V": 0.19}, "agreement": "The slab's 4 methods with dispersion span 0.13 eV.", "zero_point_term_to_add_eV": {"r²SCAN+rVV10": -0.07}}, {"quantity": "saddle's energy from the gas", "definition": "The energy of the saddle less that of the reactants apart. It's negative where the saddle lies below the gas's level.", "eV": {"r²SCAN+rVV10": -0.9, "HSE06-D3(BJ)": -0.87, "rev-vdW-DF2": -0.84, "RPBE": 0.57, "ωB97M-V": -0.74}, "agreement": "The slab's 4 methods with dispersion agree on the sign, and span 0.16 eV, or 18% of r²SCAN+rVV10's value. RPBE, without dispersion, has the opposite sign to r²SCAN+rVV10."}, {"quantity": "reverse barrier", "definition": "The energy of the saddle less that of the path's end.", "eV": {"r²SCAN+rVV10": 0.68, "HSE06-D3(BJ)": 0.63, "rev-vdW-DF2": 0.52, "RPBE": 0.26, "ωB97M-V": 0.79}, "agreement": "The slab's 4 methods with dispersion span 0.27 eV, or 40% of r²SCAN+rVV10's value.", "zero_point_term_to_add_eV": {"r²SCAN+rVV10": -0.17}}, {"quantity": "largest rise", "definition": "Each method's own largest rise from one state to a later one, between the reactants and the products, among the states that it calculated. In r²SCAN+rVV10 it's from the path's end to the products apart.", "eV": {"r²SCAN+rVV10": 0.18, "HSE06-D3(BJ)": 0.13, "rev-vdW-DF2": 0.07, "RPBE": 0.57, "ωB97M-V": 0.19}, "agreement": "The slab's 4 methods with dispersion span 0.12 eV, or 67% of r²SCAN+rVV10's value.", "zero_point_term_to_add_eV": {"r²SCAN+rVV10": -0.09}}, {"quantity": "adsorption energy", "definition": "The energy of the path's start less that of the reactants apart. It's negative where the gas binds, before it reacts. Only places near the reacting sites were searched.", "eV": {"r²SCAN+rVV10": -0.97, "HSE06-D3(BJ)": -1.0, "rev-vdW-DF2": -0.9, "RPBE": 0.45, "ωB97M-V": -0.93}, "agreement": "The slab's 4 methods with dispersion agree on the sign, and span 0.10 eV, or 10% of r²SCAN+rVV10's value. RPBE, without dispersion, has the opposite sign to r²SCAN+rVV10."}, {"quantity": "reaction energy", "definition": "The energy of the products apart less that of the reactants apart. It's negative where the step releases energy. The surface after was relaxed from this path's end, and may not be in its lowest form.", "eV": {"r²SCAN+rVV10": -1.4, "HSE06-D3(BJ)": -1.52, "rev-vdW-DF2": -1.3, "RPBE": -0.61, "ωB97M-V": -1.43}, "agreement": "The slab's 4 methods with dispersion agree on the sign, and span 0.22 eV, or 16% of r²SCAN+rVV10's value. RPBE, without dispersion, has the same sign as r²SCAN+rVV10."}, {"quantity": "reaction energy before anything leaves", "definition": "The energy of the path's end less that of the reactants apart.", "eV": {"r²SCAN+rVV10": -1.58, "HSE06-D3(BJ)": -1.51, "rev-vdW-DF2": -1.36, "RPBE": 0.31, "ωB97M-V": -1.53}, "agreement": "The slab's 4 methods with dispersion agree on the sign, and span 0.22 eV, or 14% of r²SCAN+rVV10's value. RPBE, without dispersion, has the opposite sign to r²SCAN+rVV10."}, {"quantity": "desorption energy of what leaves", "definition": "The energy of the products apart less that of the path's end. It includes the surface's relaxation afterwards, and no barrier to it was searched for.", "eV": {"r²SCAN+rVV10": 0.18, "HSE06-D3(BJ)": -0.01, "rev-vdW-DF2": 0.07, "RPBE": -0.92, "ωB97M-V": 0.09}, "agreement": "The slab's 4 methods with dispersion lie on both sides of zero, and span 0.19 eV, or 106% of r²SCAN+rVV10's value. RPBE, without dispersion, has the opposite sign to r²SCAN+rVV10.", "zero_point_term_to_add_eV": {"r²SCAN+rVV10": -0.09}}], "rate_constants": {"about": "log₁₀ of rates in s⁻¹ over one saddle at one site, by harmonic transition-state theory. Each takes its method's energies, and r²SCAN+rVV10's quantum vibrations of the atoms that the zero-point terms cover, with those under 50 cm⁻¹ raised to that. The spread is that of the methods with dispersion. It isn't the whole error, since tunnelling, other paths, anharmonic motion and the other atoms' entropy are left out. None is given where a barrier is too low for the theory, or from a molecule that the method binds by under 3kT. They haven't been checked against measurements, and aren't rates of growth or etching.", "tables": [{"of": "From the path's start over the saddle. The molecule can desorb instead, so this doesn't rank gases by how readily they react.", "rates": [{"celsius": 100, "log10_per_second": {"r²SCAN+rVV10": null, "HSE06-D3(BJ)": 11.7, "rev-vdW-DF2": null, "RPBE": null, "ωB97M-V": 10.9}}, {"celsius": 200, "log10_per_second": {"r²SCAN+rVV10": null, "HSE06-D3(BJ)": 11.9, "rev-vdW-DF2": null, "RPBE": null, "ωB97M-V": 11.3}}, {"celsius": 300, "log10_per_second": {"r²SCAN+rVV10": null, "HSE06-D3(BJ)": 12.0, "rev-vdW-DF2": null, "RPBE": null, "ωB97M-V": 11.5}}, {"celsius": 400, "log10_per_second": {"r²SCAN+rVV10": null, "HSE06-D3(BJ)": 12.1, "rev-vdW-DF2": null, "RPBE": null, "ωB97M-V": 11.7}}]}]}, "notes": ["Where two minima follow each other on the path, the saddle between them wasn't located. They can differ in conformation or in bonding.", "A separate search over sites and conformers found no product of this equation alone that lies more than 0.05 eV below this path's."], "states": {"about": "All of these are r²SCAN+rVV10's, unless a key names another method. An atom's number is its place in the cell, and a bonded neighbour is any atom within about 1.3 times the sum of the covalent radii, which at a saddle can be a mere contact. Energies count from the surface before the step, with any arriving gas far away. An imaginary wavenumber is from DFT's curvature along a direction that the optimiser's model gave, so its size is a lower limit. Stiff vibrations are the harmonic ones above 1300 cm⁻¹, of the atoms around the reacting bonds alone. Bader's charges are left out where their basins were doubtful, and on a slab with covalent bonds between like atoms, where their signs can mislead. Löwdin's are on another scale, and are too positive by the electrons that their orbitals miss, as their mean shows. A slab's gap and edges are those of the whole thin slab at its k-points, surface states and underside included, so they aren't the material's own. Those points omit Γ, so they can overstate even the slab's gap, and serve only to compare states. Where a molecule has no bound empty level, its LUMO is a state of its box. The dipole is the whole cell's, and is positive where its positive end is on top.", "in_order": [{"state": "the surface before the step", "is": "a minimum", "lengths_Å": {"O81–H82": 0.96}, "stiff_vibrations_per_cm": [3786], "bonded_neighbours_Å": {"O81": "H82 0.96, Ge55 1.80", "H82": "O81 0.96"}, "loewdin_charges_e": {"O81": -0.72, "H82": 0.42, "mean of all atoms": 0.03}, "gap_eV": {"r²SCAN+rVV10": 1.4, "HSE06-D3(BJ)": 1.8}, "band_edges_from_the_vacuum_eV": {"r²SCAN+rVV10": {"highest_filled": -5.07, "lowest_empty": -3.67}, "HSE06-D3(BJ)": {"highest_filled": -5.31, "lowest_empty": -3.5}}, "dipole_e_Å": -0.13}, {"state": "the arriving gas", "is": "a molecule of TiC₈H₂₄N₄", "lengths_Å": {"Ti85–N96": 1.91}, "bonded_neighbours_Å": {"Ti85": "N96 1.91, N105 1.91, N114 1.91, N87 1.91", "N96": "C95 1.44, C97 1.45, Ti85 1.91"}, "loewdin_charges_e": {"Ti85": 1.26, "N96": -0.43, "mean of all atoms": 0.04}, "homo_lumo_gap_eV": {"r²SCAN+rVV10": 3.46, "HSE06-D3(BJ)": 4.55}}, {"state": "the path's start", "is": "a minimum", "energy_eV": -0.97, "lengths_Å": {"H82–N96": 1.66, "Ti85–O81": 3.43, "O81–H82": 1.02, "Ti85–N96": 1.99}, "bonded_neighbours_Å": {"O81": "H82 1.02, Ge55 1.79", "H82": "O81 1.02", "Ti85": "N105 1.89, N87 1.90, N114 1.90, N96 1.99", "N96": "C95 1.45, C97 1.46, Ti85 1.99"}, "loewdin_charges_e": {"O81": -0.72, "H82": 0.34, "Ti85": 1.26, "N96": -0.46, "mean of all atoms": 0.03}, "gap_eV": {"r²SCAN+rVV10": 1.38, "HSE06-D3(BJ)": 1.78}, "dipole_e_Å": 0.21}, {"state": "the saddle", "is": "a saddle", "energy_eV": -0.9, "lengths_Å": {"H82–N96": 1.24, "Ti85–O81": 3.36, "O81–H82": 1.26, "Ti85–N96": 2.07}, "angles_deg": {"O81–H82–N96": 175, "Ti85–N96–H82": 96, "H82–O81–Ti85": 40, "N96–Ti85–O81": 48}, "imaginary_wavenumber_per_cm": 507, "bonded_neighbours_Å": {"O81": "H82 1.26, Ge55 1.75", "H82": "N96 1.24, O81 1.26", "Ti85": "N105 1.88, N114 1.88, N87 1.89, N96 2.07", "N96": "H82 1.24, C97 1.46, C95 1.47, Ti85 2.07"}, "loewdin_charges_e": {"O81": -0.77, "H82": 0.31, "Ti85": 1.26, "N96": -0.41, "mean of all atoms": 0.03}, "gap_eV": {"r²SCAN+rVV10": 1.36, "HSE06-D3(BJ)": 1.76}, "dipole_e_Å": 0.63}, {"state": "intermediate 1", "is": "a minimum", "energy_eV": -0.91, "lengths_Å": {"H82–N96": 1.12, "Ti85–O81": 3.29, "O81–H82": 1.43, "Ti85–N96": 2.11}}, {"state": "the path's end", "is": "a minimum", "energy_eV": -1.58, "lengths_Å": {"H82–N96": 1.02, "Ti85–O81": 1.93, "O81–H82": 2.31, "Ti85–N96": 2.25}, "bonded_neighbours_Å": {"O81": "Ge55 1.74, Ti85 1.93", "H82": "N96 1.02", "Ti85": "N105 1.92, N114 1.94, N87 1.99, N96 2.25, O81 1.93", "N96": "H82 1.02, C97 1.47, C95 1.47, Ti85 2.25"}, "loewdin_charges_e": {"O81": -0.78, "H82": 0.3, "Ti85": 1.3, "N96": -0.34, "mean of all atoms": 0.03}, "gap_eV": {"r²SCAN+rVV10": 1.31, "HSE06-D3(BJ)": 1.78}, "dipole_e_Å": 0.21}, {"state": "the surface after the step", "is": "a minimum", "lengths_Å": {"Ti85–O81": 1.82}, "bonded_neighbours_Å": {"O81": "Ge55 1.77, Ti85 1.82", "Ti85": "O81 1.82, N87 1.89, N105 1.89, N114 1.96"}, "loewdin_charges_e": {"O81": -0.73, "Ti85": 1.31, "mean of all atoms": 0.03}, "gap_eV": {"r²SCAN+rVV10": 1.39, "HSE06-D3(BJ)": 1.79}, "band_edges_from_the_vacuum_eV": {"r²SCAN+rVV10": {"highest_filled": -4.58, "lowest_empty": -3.19}, "HSE06-D3(BJ)": {"highest_filled": -4.82, "lowest_empty": -3.03}}, "dipole_e_Å": 0.21}, {"state": "the leaving gas", "is": "a molecule of C₂H₇N", "lengths_Å": {"H82–N96": 1.01}, "bonded_neighbours_Å": {"H82": "N96 1.01", "N96": "H82 1.01, C97 1.45, C95 1.45"}, "loewdin_charges_e": {"H82": 0.31, "N96": -0.41, "mean of all atoms": 0.04}, "homo_lumo_gap_eV": {"r²SCAN+rVV10": 5.15, "HSE06-D3(BJ)": 5.6}}]}, "structures": {"about": "Positions in Å of the reacting groups and the atoms that hold them, with the vacuum along +z. The slab is periodic in its plane, so two bonded atoms may be printed a cell apart. The minima and saddles are r²SCAN+rVV10's.", "the path's start": "Ge55 0.65 -0.48 15.27; O81 0.60 0.34 16.86; H82 0.46 -0.27 17.67; Ti85 -0.96 0.11 19.91; C86 -1.32 -1.70 22.09; N87 -1.08 -0.31 21.76; C88 -0.86 0.51 22.93; H89 -0.48 -2.15 22.64; H90 -2.22 -1.81 22.73; H91 -1.49 -2.29 21.19; H92 -1.74 0.50 23.59; H93 -0.69 1.55 22.63; H94 0.00 0.17 23.52; C95 -0.19 -2.48 18.57; N96 0.29 -1.18 19.05; C97 1.67 -1.28 19.50; H98 -0.12 -3.25 19.35; H99 -1.23 -2.42 18.24; H100 0.42 -2.83 17.72; H101 2.05 -0.30 19.80; H102 2.32 -1.64 18.70; H103 1.78 -1.96 20.35; C104 -3.86 -0.75 19.61; N105 -2.64 -0.17 19.11; C106 -2.73 0.16 17.70; H107 -3.76 -0.98 20.67; H108 -4.12 -1.67 19.07; H109 -4.70 -0.05 19.50; H110 -1.78 0.57 17.33; H111 -2.98 -0.72 17.10; H112 -3.50 0.92 17.52; C113 0.98 2.20 20.30; N114 -0.30 1.89 19.71; C115 -0.79 2.94 18.85; H116 1.31 1.41 20.98; H117 1.76 2.35 19.54; H118 0.92 3.13 20.89; H119 -1.78 2.70 18.47; H120 -0.86 3.89 19.39; H121 -0.12 3.10 17.98", "the saddle": "Ge55 0.65 -0.45 15.32; O81 0.60 0.28 16.91; H82 0.51 -0.48 17.91; Ti85 -0.89 0.16 19.91; C86 -1.28 -1.66 22.04; N87 -0.90 -0.29 21.75; C88 -0.55 0.46 22.94; H89 -0.45 -2.22 22.50; H90 -2.14 -1.71 22.72; H91 -1.55 -2.19 21.12; H92 -1.38 0.48 23.65; H93 -0.30 1.49 22.68; H94 0.32 0.01 23.45; C95 -0.11 -2.46 18.59; N96 0.41 -1.13 18.95; C97 1.77 -1.23 19.49; H98 -0.14 -3.12 19.47; H99 -1.11 -2.39 18.18; H100 0.55 -2.94 17.85; H101 2.21 -0.24 19.58; H102 2.41 -1.82 18.81; H103 1.78 -1.72 20.47; C104 -3.79 -0.75 19.64; N105 -2.57 -0.16 19.14; C106 -2.66 0.18 17.72; H107 -3.70 -0.98 20.70; H108 -4.02 -1.67 19.10; H109 -4.64 -0.06 19.51; H110 -1.70 0.56 17.35; H111 -2.92 -0.71 17.14; H112 -3.42 0.94 17.55; C113 1.05 2.21 20.22; N114 -0.26 1.91 19.66; C115 -0.73 2.95 18.77; H116 1.39 1.40 20.87; H117 1.80 2.36 19.43; H118 1.01 3.13 20.83; H119 -1.74 2.72 18.43; H120 -0.75 3.92 19.28; H121 -0.08 3.05 17.89", "the path's end": "Ge55 0.62 -0.56 15.34; O81 0.47 -0.19 17.04; H82 1.40 -2.02 18.07; Ti85 0.29 0.21 18.91; C86 -1.17 -0.59 21.44; N87 0.02 0.00 20.87; C88 1.00 0.18 21.92; H89 -0.97 -1.57 21.91; H90 -1.60 0.05 22.23; H91 -1.94 -0.73 20.67; H92 0.65 0.91 22.67; H93 1.94 0.54 21.52; H94 1.20 -0.75 22.47; C95 -0.36 -2.77 18.73; N96 0.86 -1.97 18.93; C97 1.67 -2.49 20.04; H98 -0.99 -2.69 19.62; H99 -0.92 -2.39 17.88; H100 -0.12 -3.82 18.56; H101 2.55 -1.87 20.19; H102 1.99 -3.52 19.84; H103 1.07 -2.48 20.95; C104 -2.15 1.80 19.59; N105 -1.50 0.86 18.70; C106 -2.45 0.26 17.79; H107 -1.45 2.16 20.34; H108 -3.01 1.34 20.11; H109 -2.54 2.66 19.03; H110 -1.95 -0.39 17.07; H111 -3.20 -0.36 18.32; H112 -3.01 1.02 17.23; C113 3.05 0.85 19.05; N114 1.74 1.48 19.10; C115 1.75 2.73 19.83; H116 3.01 -0.07 18.44; H117 3.79 1.50 18.58; H118 3.44 0.57 20.04; H119 0.75 3.15 19.85; H120 2.09 2.60 20.87; H121 2.42 3.46 19.35"}, "notes_on_the_results": {"doubts": ["Another proposed path, which might be lower, came to nothing in DFT. The path has a hump, at which no saddle was found."]}, "run_times": ["search for the step's paths with the learned potential PET-MAD and D3(BJ) (121 atoms): 7,567 s on 16 vCPUs (AMD EPYC).", "first guesses at the step's saddles with the learned potential PET-MAD and D3(BJ) (121 atoms): 610 s on 16 vCPUs (AMD EPYC).", "searches for saddles and their ends with a learned potential, and not DFT, 3 runs (121 atoms): 15 to 184 s each on one shared H100.", "turning groups about their bonds, with no energies: 4 s on 4 vCPUs (AMD EPYC).", "relaxations with a learned potential, and not DFT, 2 runs (111 to 121 atoms): 20 to 39 s each on one shared H100.", "checks of the proposed structures with the learned potential PET-MAD and D3(BJ), 2 runs (121 atoms): 98 to 470 s each on 8 vCPUs (AMD EPYC, Intel Xeon).", "r²SCAN+rVV10 relaxation in our DFT code, with the learned potential PET-MAD choosing the steps, 10 runs (84 to 121 atoms): 74 to 577 s each on 16 vCPUs (AMD EPYC, Intel Xeon).", "r²SCAN+rVV10 single point in our DFT code, with a search for lower electronic states, 14 runs (84 to 121 atoms): 171 to 758 s each on 16 vCPUs (AMD EPYC, Intel Xeon, Intel Xeon Platinum 8124M).", "r²SCAN+rVV10 relaxation of a molecule in our DFT code, with the learned potential PET-MAD choosing the steps (37 atoms): 52 s on 16 vCPUs (AMD EPYC).", "r²SCAN+rVV10 single point of a molecule in our DFT code, with a search for lower electronic states (37 atoms): 44 s on 16 vCPUs (AMD EPYC).", "r²SCAN+rVV10 search for saddles and their ends in our DFT code, with the learned potential PET-MAD choosing the steps (121 atoms): 14,784 s on 16 vCPUs (AMD EPYC).", "search for the lowest product with the learned potential PET-MAD and D3(BJ) (121 atoms): 514 s on 16 vCPUs (AMD EPYC).", "r²SCAN+rVV10 relaxation of a molecule in our DFT code, with the learned potential PET-MAD choosing the steps, 2 runs (10 atoms): 26 to 30 s each on 8 vCPUs (AMD EPYC, Intel Xeon).", "r²SCAN+rVV10 single point of a molecule in our DFT code, with a search for lower electronic states, 2 runs (10 atoms): 20 to 25 s each on 8 vCPUs (AMD EPYC).", "rev-vdW-DF2 single point of a molecule in our DFT code, with a search for lower electronic states (37 atoms): 24 s on 16 vCPUs (AMD EPYC).", "RPBE single point of a molecule in our DFT code, with a search for lower electronic states (37 atoms): 13 s on 16 vCPUs (AMD EPYC).", "HSE06-D3(BJ) single point of a molecule in our DFT code, with a search for lower electronic states (37 atoms): 13 s on one H200.", "ωB97M-V single point of a molecule in our DFT code, with a search for lower electronic states (37 atoms): 21 s on one H200.", "rev-vdW-DF2 single point of a molecule in our DFT code, with a search for lower electronic states (10 atoms): 26 s on 8 vCPUs (AMD EPYC).", "RPBE single point of a molecule in our DFT code, with a search for lower electronic states (10 atoms): 15 s on 8 vCPUs (Intel Xeon).", "HSE06-D3(BJ) single point of a molecule in our DFT code, with a search for lower electronic states (10 atoms): 25 s on 8 vCPUs (Intel Xeon).", "ωB97M-V single point of a molecule in our DFT code, with a search for lower electronic states (10 atoms): 75 s on 8 vCPUs (AMD EPYC).", "rev-vdW-DF2 single point in our DFT code, with a search for lower electronic states (84 atoms): 133 s on 16 vCPUs (AMD EPYC).", "RPBE single point in our DFT code, with a search for lower electronic states (84 atoms): 112 s on 16 vCPUs (AMD EPYC).", "HSE06-D3(BJ) single point in our DFT code, with a search for lower electronic states (84 atoms): 27 s on one H200.", "ωB97M-V single point in our DFT code, with a search for lower electronic states (84 atoms): 67 s on one H200.", "rev-vdW-DF2 single points on 4 structures in our DFT code, with a search for lower electronic states (121 atoms): 1,560 s on 16 vCPUs (Intel Xeon).", "RPBE single points on 4 structures in our DFT code, with a search for lower electronic states (121 atoms): 428 s on 16 vCPUs (AMD EPYC).", "HSE06-D3(BJ) single points on 4 structures in our DFT code, with a search for lower electronic states (121 atoms): 109 s on one H100.", "ωB97M-V single points on 4 structures in our DFT code, with a search for lower electronic states (121 atoms): 342 s on one H100.", "r²SCAN+rVV10 force constants by finite differences in our DFT code, 6 runs (37 to 121 atoms): 548 to 4,017 s each on 16 vCPUs (AMD EPYC, Intel Xeon).", "r²SCAN+rVV10 force constants by finite differences in our DFT code (10 atoms): 207 s on 8 vCPUs (Intel Xeon)."]}